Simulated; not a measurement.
{"formula": "BaAu2GeSe3S", "space_group": "P1", "property": "relaxed structure and formation energy", "method": {"name": "r²SCAN+rVV10", "program": "our DFT code", "known_error": "On compounds with a large volume per atom in our tests, it missed measured formation enthalpies by 0.06 eV per atom and volumes by 1.7% on average. Its competing phases and elements may have used any of our builds. Put on one zero, their energies agreed within 0.13 meV per atom in nine of ten, but about one magnetic run in fifty ended in another state."}, "notes": ["A learned potential took the relaxation's first steps, and DFT finished it. No distortion of lower symmetry was looked for, except any that an order of spins or orbitals brings, so the crystal may be unstable against one.", "The values with spin–orbit coupling rest on a further run, with no atom moved. All the others leave it out. In our tests on six compounds, our DFT code and VASP differed by 0.01 eV per atom on average in the coupling's effect on the formation energy.", "The hull is built from a list of measured and predicted phases of these elements, in the same method. Most of those were relaxed by a learned potential and then loosely by DFT, which in a few left the potential's cell as it was.", "In our tests the cohesive energies of 22 transition metals missed by 0.4 eV per atom on average, and a compound carries its elements' errors in proportion.", "A label such as Au1 counts that element's sites, in the structure's order.", "Our list of phases has no other structure of this formula, so none was compared."], "caution": "Some of these results are doubtful; see the notes after them.", "values": {"formation_energy_eV_per_atom": -0.791, "energy_above_hull_meV_per_atom": 25, "cohesive_energy_eV_per_atom": 3.93, "band_gap_eV": 0.8, "gap_is_direct": true, "least_direct_gap_eV": 0.8, "density_g_per_cm3": 6.76, "volume_Å3_per_atom": 26.81, "magnetic_order": "none", "formation_energy_with_spin_orbit_eV_per_atom": -0.78, "band_gap_with_spin_orbit_eV": 0.77, "least_direct_gap_with_spin_orbit_eV": 0.77, "dimensions_of_bonding": 3, "is_polar": true, "nearest_neighbours_Å": {"Ge–S": 2.25, "Au–S": 2.33, "Ge–Se": 2.38, "Au–Se": 2.44, "Ba–S": 3.32}, "neighbours": {"Ba": "2 S at 3.32 and 3.52 Å and 6 Se at 3.34 to 3.53 Å", "Au1": "1 S at 2.33 Å, 3 Se (1 at 2.46, 1 at 3.12 and 1 at 3.14 Å) and 1 Au at 2.92 Å [AuSSe₃, with angles of 80 to 176°; 2 more Se at 3.70 to 3.73 Å]", "Au2": "3 Se (1 at 2.44, 1 at 2.45 and 1 at 3.21 Å, the nearest two 174° apart), 1 Au at 2.92 Å and 1 S at 3.18 Å [AuSe₃S, with angles of 82 to 174°; 1 more Se at 3.72 Å]", "Ge": "1 S at 2.25 Å and 3 Se at 2.38 Å [GeSSe₃ tetrahedron]", "Se1, Se2 and Se3": "1 Ge at 2.38 Å, 2 Au (1 at 2.44 to 2.46 and 1 at 3.12 to 3.21 Å) and 2 Ba at 3.34 to 3.53 Å", "S": "1 Ge at 2.25 Å, 2 Au at 2.33 and 3.18 Å and 2 Ba at 3.32 and 3.52 Å"}, "shortest_distances_of_other_pairs_Å": {"Au–Ge": 3.51}, "lowest_mixture_of_other_formulas": [{"formula": "Ba2GeSe2S2", "space_group": "P2_1/m", "share_of_atoms": 0.438, "formation_energy_eV_per_atom": -1.687, "structure_is_from": "OQMD"}, {"formula": "AuSe", "space_group": "C2/m", "share_of_atoms": 0.25, "formation_energy_eV_per_atom": -0.088, "structure_is_from": "the Materials Project"}, {"formula": "GeSe2", "space_group": "I-42d", "share_of_atoms": 0.188, "formation_energy_eV_per_atom": -0.301, "structure_is_from": "the Materials Project"}, {"formula": "Au", "share_of_atoms": 0.125}], "energy_above_that_mixture_meV_per_atom": 25}, "structure": {"cell": {"a": 6.605, "b": 6.539, "c": 6.601, "alpha": 77.55, "beta": 59.74, "gamma": 60.65}, "sites": [["Ba", "1a", 0, 0, 0], ["Au", "1a", 0.4775, 0.3375, 0.6877], ["Au", "1a", 0.5014, 0.6854, 0.3264], ["Ge", "1a", -0.0007, 0.5015, 0.5115], ["Se", "1a", 0.3769, 0.4917, 0.1614], ["Se", "1a", 0.6251, 0.849, 0.5204], ["Se", "1a", 0.9589, 0.1625, 0.5011], ["S", "1a", 0.0226, 0.508, 0.8376]], "relaxed_in": "r²SCAN+rVV10", "before_relaxation": {"source": "a calculated one from the Open Quantum Materials Database", "space_group": "P1", "cell": {"a": 6.675, "b": 6.709, "c": 6.719, "alpha": 77.59, "beta": 60.27, "gamma": 60.71}, "sites": [["Ba", "1a", 0, 0, 0], ["Au", "1a", 0.4853, 0.326, 0.6789], ["Au", "1a", 0.5025, 0.6765, 0.3209], ["Ge", "1a", 0.0012, 0.4951, 0.5069], ["Se", "1a", 0.3728, 0.4901, 0.1574], ["Se", "1a", 0.6289, 0.8394, 0.5109], ["Se", "1a", 0.9622, 0.1568, 0.5006], ["S", "1a", 0.0331, 0.4938, 0.8283]]}}, "notes_on_the_results": {"notes": ["Through its 6 Se and 2 S, Ba shares edges with 8 Au and 2 Ge, and corners with 8 Ba and 4 Ge. Through its 3 Se and 1 S, each Au shares edges with 4 Ba, and corners with 4 Au (Au–S/Se–Au 139 to 146°) and 4 Ge. Through its 3 Se and 1 S, Ge shares edges with 2 Ba, and corners with 4 Ba and 8 Au.", "The formation energy is relative to bcc Ba, fcc Au, diamond Ge, trigonal Se and orthorhombic S₈.", "No moments survive from a start with parallel spins.", "The band gap is direct, at the zone-boundary point k = (0, 0.5, −0.5). Here k is in the reciprocal axes of the conventional cell.", "At its size, the gap in r²SCAN+rVV10 is typically 20 to 40% too narrow, by our tests, and can be under half the real one."]}, "run_times": {"relaxation_and_ground_state": ["The learned potential PET-MAD, first guess at the structure, which DFT may not use (8 atoms): 20 s on 4 vCPUs (AMD EPYC).", "Our DFT code, r²SCAN+rVV10 single point, 2 runs (8 atoms): 15 s (4×4×4 k-mesh, spin-polarised) and 16 s (6×6×6 k-mesh) on 16 vCPUs (AMD EPYC).", "Our DFT code, r²SCAN+rVV10 single point (8 atoms, 4×4×4 k-mesh): 16 s on 4 vCPUs (AMD EPYC).", "Our DFT code, r²SCAN+rVV10 relaxation (8 atoms, 120 k-points, 6 steps): 25 s on 16 vCPUs (AMD EPYC).", "Our DFT code, r²SCAN+rVV10 single point with band energies, 2 runs (8 atoms, 5×5×5 k-mesh): 12 s (bands at 7 k-points) and 37 s (bands at 260 k-points) on 16 vCPUs (AMD EPYC).", "Our DFT code, r²SCAN+rVV10+SOC single point with band energies (8 atoms, 4×4×4 k-mesh, bands at 13 k-points): 27 s on 16 vCPUs (AMD EPYC).", "Together these used 38 vCPU-minutes."]}}